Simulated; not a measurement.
{"formula": "VOF", "space_group": "Pmn2_1", "property": "effective masses", "method": {"name": "r²SCAN+U without spin–orbit coupling or phonons, as the bare bands' conductivity masses, averaged over each edge's carriers at 300 K", "program": "The DFT code and BoltzTraP2 26.3.1"}, "notes": ["A carrier's mass is the harmonic mean over directions.", "The distance to the next band is the least at one k-point, among the states within 0.1 eV of the edge.", "A density-of-states mass is that of one band with both spins which would hold as many carriers.", "The moments are held in their order, which a real crystal may have lost at 300 K. Another order, even of nearly the same energy, can halve or double a heavy mass.", "These masses can depend strongly on the U, and with the same U two codes differed by a quarter in one of our tests. Real carriers in such a crystal may hop as small polarons, which are left out.", "Coordinates of k are in the reciprocal axes of the conventional cell.", "The remaining notes are on the crystal's structure and ground state.", "In our tests on oxides, the gap in r²SCAN with a U missed measured ones by 0.5 eV on average, and was about as often too wide as too narrow.", "r²SCAN+U can choose the wrong magnetic order, or give one to a crystal that really has none."], "caution": "Some of these results are doubtful; see the notes after them.", "structure": {"cell": {"a": 9.236, "b": 4.639, "c": 4.62}, "sites": [["V", "2a", 0, 0.2274, 0], ["V", "4b", 0.1673, 0.7199, 0.4295], ["O", "2a", 0, 0.926, 0.2683], ["O", "4b", 0.1674, 0.4322, 0.1459], ["F", "2a", 0, 0.5164, 0.6496], ["F", "4b", 0.166, 0.0423, 0.7502]], "relaxed_in": "r²SCAN+U (U = 1 eV on V)", "starting_structure": "a calculated one from the Materials Project"}, "values": {"electron_mass_mₑ": 4.3, "electron_masses_by_direction_mₑ": {"along b": 3.2, "along c": 3.8, "along a": 8.1}, "electron_density_of_states_mass_mₑ": 3.9, "effective_density_of_conduction_states_at_300_K_per_cm3": 1.9e+20, "conduction_bottom_at": "near k = (0, 0.19, 0)", "distance_to_the_next_conduction_band_of_its_spin_eV": 0.0, "distance_to_the_conduction_bottom_of_the_other_spin_eV": 1.46, "hole_mass_mₑ": 2.1, "hole_masses_by_direction_mₑ": {"along c": 1.3, "along a": 2.1, "along b": 6.4}, "hole_density_of_states_mass_mₑ": 1.4, "effective_density_of_valence_states_at_300_K_per_cm3": 4.3e+19, "valence_top_at": "Γ", "distance_to_the_next_valence_band_of_its_spin_eV": 0.24, "distance_to_the_valence_top_of_the_other_spin_eV": 2.51}, "ground_state": {"method": "r²SCAN+U", "program": "dft", "energy_above_hull_meV_per_atom": 8, "magnetic_order": "ferromagnetic"}, "notes_on_the_results": {"notes": ["The gap of these bands, 0.58 eV, is well under HSE06's, 2.07, but HSE06 can overstate the gaps of such compounds, so either may be the nearer.", "The real crystal may be a metal, without these band edges.", "The remaining notes are on the crystal's structure and ground state.", "The crystal lies 8 meV per atom above another structure of this formula, one from our own calculations in space group Pmn2_1 too but with its atoms arranged differently."], "on_the_method": {"known_error": "We have no test on magnets or on bands as narrow as its electrons', whose masses depend strongly on the functional and the U, and whose real carriers often hop as small polarons."}}, "run_times": {"this_property": ["r²SCAN+U single point with band energies, 6 runs (18 atoms, 180 k-points, spin-polarised): from 20 s (bands at 1 k-point) to 70 s (bands at 320 k-points) on 16 vCPUs (AMD EPYC), summing to 4.8 min.", "BoltzTraP2, band interpolation and Boltzmann transport (18 atoms, 5 bands, 556 irreducible k-points): 4 s on 4 vCPUs (AMD EPYC).", "Together these used 76 vCPU-minutes."]}}